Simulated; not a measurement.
{"title": "Diffusion of Rh through Ta₂N, by Ta vacancies", "series": ["Guests in Ta₂N, on the Ta site", "Rh in conducting nitrides, on a metal's site"], "method": "Plane-wave PAW DFT in our DFT code, in a neutral periodic cell of the ideal crystal, of fixed size, at 0 K, with no zero-point energy or spin–orbit coupling. The learned potential PET-OMat-S 1.0 proposed starting structures, and gives none of the values. r²SCAN relaxed them with quicker settings: a 2×2×2 k-mesh, a smearing of 0.2 eV, coarser grids, larger cores for a host's late metals, and plane waves that fade out around 390 eV. r²SCAN's energies are single points at those structures, on a 6×6×6 mesh (interpolated from a coarser one) with that cutoff at 510 eV and a search for lower electronic and magnetic states, and are extrapolated from a smearing of 0.1 eV to none. PBEsol, RPBE and optB86b-vdW gave single points on the coarse mesh, with spin only where r²SCAN has moments and with those structures stretched to each one's own lattice, and take r²SCAN's correction for the mesh. Tantalum has 13 valence electrons.", "search": "The potential found 23 forms and tried 94 paths between them. r²SCAN then made 17 relaxations, screened the saddles that could matter by single points, and made 11 climbing-image elastic bands, from bent starts. No saddle's vibrations were calculated. The search allows one vacancy, within 5.5 Å of the guest, and at most one host atom on a wrong site, so it leaves out clusters of vacancies. This is diffusion through the perfect lattice, while in a real film grain boundaries are often much faster.", "definitions": "The migration barrier is the highest saddle of the lowest path found on which the guest can travel without end, over the defect's lowest form. The pair has to travel as a whole, so the vacancy must also get round the guest, or leave it and come back. A binding energy is positive where the two attract. The activation energies are the highest saddle over the lone guest on its site, with and without the cost of making the vacancy, and hold at low temperature while few guests are paired. But where a vacancy costs less than the binding energy, most guests on these sites are paired in equilibrium, so the one with equilibrium vacancies counts from the pair, and equals the migration barrier. Clusters aren't allowed for. A guest that prefers another sort of site has to pay that difference too. A removed host atom goes to a reservoir at either of two limits. Each is where the host meets that pure element (body-centred cubic Ta; N₂ gas) or, if that comes first, where the other element's vacancies cost nothing. Each method has its own limits, which are named as in r²SCAN. These are outer bounds, which ignore antisites, the host's other compounds and any that the guest would form. A relaxation volume is by how much the defect would swell the crystal at a fixed shape (which the bulk modulus also assumes), and directions are on the conventional cell's three axes.", "known_errors": "Against measurements, the main method's activation energies with equilibrium vacancies, taken at a pure element's chemical potential or midway between the two and not at these records' narrower limits, were 51% off on average (2.25 eV, and at worst 101% too high, for Mo in MoSi₂) for 10 cases in TiC, ZrC, NbC, NiAl, MoSi₂, TiSi₂, CoSi₂ and TiN, and 9 were too high. That misses our mark for the values. The other functionals erred alike. The cell's size and the search's limits explain a part. The rest, which wasn't tested, is probably that real samples are off stoichiometry, and diffuse by clusters of defects or along boundaries. So diffusion in a real film may be many decades faster. The barrier wasn't checked apart from the other terms. In tests, a final mesh 1.6 times as dense moved 9 barriers by 0.01 eV on average (0.4% of their size, and 0.03 eV at most), and 21 vacancies' formation energies by 0.03 eV on average (1.4% of their size, and 0.13 eV at most). Cells of twice the size moved 14 barriers by 0.09 eV on average (3.0% of their size, and 0.39 eV at most), and 12 vacancies' formation energies by 0.07 eV on average (2.3% of their size, and 0.29 eV at most). VASP in our DFT code's place moved 7 barriers by 0.01 eV on average (0.3% of their size, and 0.02 eV at most), and 4 vacancies' formation energies by 0.01 eV on average (0.3% of their size, and 0.02 eV at most). The search can miss a lower path or form. Of 53 routes that a test searched again, twice as hard and with other potentials, 4 ended with a saddle or a resting form over 0.1 eV lower, and 2 with one that much higher, by up to 23% of the barrier. Binding energies are less sure in proportion. The denser mesh moved 7 of them by 0.03 eV on average (9% of their size, and 0.06 eV at most), and the larger cells moved 10 by 0.04 eV (10%, and 0.14 eV at most).", "host": {"name": "Ta₂N", "structure": "ε-Fe₂N type, a hexagonal metal with half its octahedral holes filled", "space_group": "P-31m (162)", "r²SCAN lattice constants, Å": [5.29, 5.29, 4.931], "r²SCAN bulk modulus, GPa": 298, "supercell": "108 sites, at least 11.67 Å from their images", "formation energy, eV per atom": {"r²SCAN": -1.03, "PBEsol": -1.06, "RPBE": -0.78, "optB86b-vdW": -1.03}, "r²SCAN mean Bader charges, e": {"Ta": 0.93, "N": -1.86}, "r²SCAN chemical potentials, in eV from the pure elements'": {"Ta-rich": {"Ta": 0.0, "N": -3.09}, "N-rich": {"Ta": -1.54, "N": 0.0}}}, "values": {"migration barrier, eV": {"r²SCAN": 3.24, "PBEsol": 3.37, "RPBE": 3.09, "optB86b-vdW": 3.18}, "vacancy's formation energy, eV": {"against pure Ta": {"r²SCAN": 2.55, "PBEsol": 2.77, "RPBE": 2.24, "optB86b-vdW": 2.67}, "Ta-rich": {"r²SCAN": 2.55, "PBEsol": 2.77, "RPBE": 2.24, "optB86b-vdW": 2.67}, "N-rich": {"r²SCAN": 1.0, "PBEsol": 1.18, "RPBE": 1.06, "optB86b-vdW": 1.12}}, "activation energy with equilibrium vacancies, eV": {"Ta-rich": {"r²SCAN": 5.37, "PBEsol": 5.67, "RPBE": 4.95, "optB86b-vdW": 5.43}, "N-rich": {"r²SCAN": 3.83, "PBEsol": 4.08, "RPBE": 3.78, "optB86b-vdW": 3.89}}, "binding energy of the lowest pair, eV": {"r²SCAN": 0.41, "PBEsol": 0.47, "RPBE": 0.37, "optB86b-vdW": 0.42}, "activation energy at a fixed concentration of vacancies, eV": {"r²SCAN": 2.83, "PBEsol": 2.9, "RPBE": 2.72, "optB86b-vdW": 2.77}, "r²SCAN binding energy of a pair 5.29 Å apart, partly with the quicker settings, eV": 0.02, "the path's highest hop that moves the guest": {"in which": "the guest moves 3.27 Å", "its top over the lowest pair, eV": {"r²SCAN": 1.71, "PBEsol": 1.83, "RPBE": 1.57, "optB86b-vdW": 1.66}}, "directions": "That barrier is for travel within the (0 0 1) plane or any equivalent. A vacancy that goes further than 5.5 Å from the guest wasn't tried, and might open more directions at that barrier.", "migration barrier in all three dimensions (an upper bound), eV": {"r²SCAN": 3.84, "PBEsol": 3.87, "RPBE": 3.62, "optB86b-vdW": 3.72}, "agreement": "r²SCAN, PBEsol, RPBE and optB86b-vdW put the migration barrier from 3.09 to 3.37 eV, a spread of 9% of r²SCAN's value."}, "rates": {"about": "Each is log₁₀ of a rate in s⁻¹, as ν exp(−E/kT) with that functional's energy. ν is 3 THz, the frequency in a sine-shaped well of the limiting hop's r²SCAN height, length and mass. That leaves out the entropy and the number of equivalent hops, which can add two or more decades, and an error of 0.1 eV is 0.75 decades at 400 °C.", "one pair's passages over the highest saddle": {"100 °C": {"r²SCAN": -31.2, "PBEsol": -33.1, "RPBE": -29.2, "optB86b-vdW": -30.5}, "400 °C": {"r²SCAN": -11.8, "PBEsol": -12.8, "RPBE": -10.6, "optB86b-vdW": -11.4}, "800 °C": {"r²SCAN": -2.7, "PBEsol": -3.4, "RPBE": -2.0, "optB86b-vdW": -2.5}}}, "the lowest form, in r²SCAN": {"form": "The guest is on a site of Ta, 0.15 Å from its centre. Empty site: Ta (3.1 Å from the guest).", "guest's nearest atoms' distances, Å": {"N": [2.08, 2.22, 2.22]}, "guest's Bader charge, e": -0.33, "guest's Bader volume, Å³": 18.2, "guest's moment, μB": 0.0, "relaxation volume, Å³": -5.8, "atoms around the guest (x y z from it, Å)": "N 1.61 0.00 1.32; N -1.02 -1.57 -1.20; N -1.02 1.57 -1.20; Ta 2.48 -1.49 0.08; Ta 2.48 1.49 0.08; Ta 0.72 -1.53 -2.45; Ta 0.72 1.54 -2.45; Ta -0.17 -2.99 0.08; Ta -0.17 2.99 0.08; Ta 0.70 -1.52 2.51; Ta 0.70 1.52 2.51; Ta -1.89 0.00 -2.37; Ta -2.77 -1.50 0.08; Ta -2.77 1.50 0.08"}, "the highest saddle, in r²SCAN": {"on a hop in which": "an atom of Ta moves 2.99 Å", "that atom's nearest atoms' distances, Å": {"N": [2.08, 2.13, 2.48], "Rh": [2.56], "Ta": [2.63, 2.68]}, "guest's nearest atoms' distances, Å": {"N": [2.26, 2.28, 2.7], "Ta": [2.56, 2.62, 2.63, 2.7, 2.79, 2.93]}, "guest's Bader charge, e": -0.81, "guest's Bader volume, Å³": 17.0, "guest's moment, μB": 0.0, "relaxation volume, Å³": -0.8, "atoms around the guest (x y z from it, Å)": "N -0.60 1.27 -1.77; N 2.10 -0.31 0.83; Ta 1.63 -1.92 -0.49; Ta -1.58 -0.32 2.06; Ta 1.16 1.24 2.01; N -0.50 -1.98 -1.76; Ta -2.36 1.21 -0.52; Ta 0.27 2.73 -0.49; Ta -2.21 -1.85 -0.52; Ta 1.19 -1.74 2.10; Ta 2.89 1.14 -0.44; Ta -1.45 -0.31 -2.93; N -3.21 -0.33 0.72; Ta 1.13 1.18 -2.99"}, "path": {"about": "Energies here are r²SCAN's with the quicker settings, over form A, which is the lowest with the final ones. These hops can be repeated without end, and each round advances the guest by 2.65 Å along [1 1 0] on average.", "forms": {"A": {"energy, eV": 0.0, "form": "The guest is on a site of Ta, 0.15 Å from its centre. Empty site: Ta (3.1 Å from the guest)."}, "B": {"energy, eV": 0.38, "form": "The guest is on a site of Ta, 0.1 Å from its centre. Empty site: Ta (3.1 Å from the guest)."}, "C": {"energy, eV": 0.22, "form": "The guest lies off the sites, 0.71 Å from the nearest. Empty sites: Ta (0.7 Å from the guest), Ta (2.4 Å from the guest)."}, "D": {"energy, eV": 0.36, "form": "The guest is on a site of Ta, 0.28 Å from its centre. Empty site: Ta (3.1 Å from the guest)."}, "E": {"energy, eV": 0.4, "form": "The guest is on a site of Ta, 0.6 Å from its centre. Empty site: Ta (2.4 Å from the guest)."}}, "hops": [{"from": "A", "to": "B", "in which": "an atom of Ta moves 2.92 Å", "top, eV": 3.19}, {"from": "B", "to": "C", "in which": "the guest moves 2.49 Å", "top, eV": 1.38}, {"from": "C", "to": "D", "in which": "an atom of Ta moves 2.99 Å", "top, eV": 3.19}, {"from": "D", "to": "E", "in which": "an atom of Ta moves 2.85 Å", "top, eV": 3.14}, {"from": "E", "to": "E", "in which": "the guest moves 1.89 Å", "top, eV": 0.72}, {"from": "E", "to": "D", "in which": "an atom of Ta moves 2.85 Å", "top, eV": 3.14}, {"from": "D", "to": "C", "in which": "an atom of Ta moves 2.99 Å", "top, eV": 3.19}, {"from": "C", "to": "B", "in which": "the guest moves 2.49 Å", "top, eV": 1.38}, {"from": "B", "to": "A", "in which": "an atom of Ta moves 2.92 Å", "top, eV": 3.19}, {"from": "A", "to": "A", "in which": "the guest moves 3.27 Å", "top, eV": 1.7}]}, "run_times": ["r²SCAN relaxation of the perfect supercell, in our DFT code (108 atoms): 62 s on 16 vCPUs (AMD EPYC).", "r²SCAN single points at the full cutoff, on the fine mesh with a search for lower electronic states, and on the coarse mesh, in our DFT code, 2 runs (107 to 108 atoms): 356 to 373 s each on 32 vCPUs (AMD EPYC).", "single points in PBEsol, RPBE, optB86b-vdW, in our DFT code, 2 runs (107 to 108 atoms): 112 to 140 s each on 8 vCPUs (AMD EPYC).", "relaxations of a reference crystal or molecule in each functional, in our DFT code, 8 runs (1 to 9 atoms): 5 to 60 s each on 8 vCPUs (AMD EPYC).", "a search for forms and paths with the learned potential PET-OMat-S 1.0, which only proposes structures (107 atoms): 883 s on 8 vCPUs (AMD EPYC).", "a stretch of the search for the lowest path, which is many r²SCAN relaxations and elastic bands, in our DFT code (107 atoms): 258 s on one H100.", "r²SCAN single points at the full cutoff, on the fine mesh with a search for lower electronic states, and on the coarse mesh, in our DFT code, 8 runs (107 to 108 atoms): 34 to 49 s each on one H100.", "single points in PBEsol, RPBE, optB86b-vdW, in our DFT code, 2 runs (107 to 108 atoms): 11 to 52 s each on one H100.", "a search for single sites' forms with the learned potential PET-OMat-S 1.0, which only proposes structures, 2 runs (107 to 108 atoms): 63 to 506 s each on 4 vCPUs (AMD EPYC).", "r²SCAN relaxations of one site, in our DFT code, 2 runs (107 to 108 atoms): 264 to 316 s each on 8 vCPUs (AMD EPYC, AMD EPYC 9755)."]}